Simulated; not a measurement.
{"formula": "GeTe", "space_group": "R3m", "property": "point defect", "of": {"defect": "As on Ge's site"}, "method": {"name": "r²SCAN+rVV10 supercell at one k-point, searched from several starting structures in PBEsol, corrected for its size, and set against HSE06's band edges, with the energies of the states that are stable or nearly so from a larger supercell of 100 atoms", "program": "VASP 6.6.1, with our DFT code for the band edges and the permittivity, and pydefect 0.10.1 for the correction", "known_error": "Twenty donors' levels were 0.15 eV from measured ones on average, but the seven deeper than 0.1 eV were 0.4 off and the worst 1.4; formation energies were 0.5 eV off for Schottky and Frenkel pairs, nearly all in halides, and a like calculation of neutral oxygen vacancies was 0.8 eV off; those tests had no larger supercell."}, "notes": ["Charges from +1 to −1 were calculated, in a supercell of 50 atoms whose images lie 10.8 Å apart. There, at one mean-value k-point, away from Γ, VASP relaxed eleven defect structures with PBEsol, and then, with r²SCAN+rVV10, the best at each charge that the defect held. A relaxation stops, often at its first step in the second functional, once it is predicted to gain under 4 meV more in the first or 8 meV in the second, and that gain is counted. One that runs out of steps may have up to 50 meV left. The size correction (after Kumagai and Oba) uses a static permittivity of 39 to 104 by axis.", "The remaining notes are on the crystal's structure and ground state.", "A real form can lie above another if it is made at high pressure or temperature. DFT can also misrank two forms, as r²SCAN puts rutile above anatase, and hcp Co above bcc.", "Without spin–orbit coupling, a narrow gap in r²SCAN+rVV10 of a compound of Sb, Te, Hg or Tl can be too wide as well as too narrow."], "caution": "Some of these results are doubtful; see the notes after them.", "structure": {"cell": {"a": 4.172, "c": 10.81}, "sites": [["Ge", "3a", 0, 0, 0], ["Te", "3a", 0, 0, 0.4677]], "relaxed_in": "r²SCAN+rVV10", "starting_structure": "a calculated one from the Materials Project"}, "values": {"host_band_gap_eV": 0.73, "stable_charges": [1, 0], "transition_levels": [{"charges": "+1/0", "above_valence_band_eV": 0.58, "below_conduction_band_eV": 0.14}], "formation_energy_with_fermi_level_at_valence_band_top_eV": {"+1": 0.24, "0": 0.83, "-1": 1.67}, "formation_energy_with_fermi_level_in_mid_gap_eV": 0.6, "growth_for_these_energies": {"favours_the_defect": "most", "chemical_potentials_from_elements_at_0_K_eV": {"As": -0.04, "Ge": -0.09}, "in_equilibrium_with": ["solid GeAs₂ from the Materials Project", "solid Ge₃AsTe₆ from our own calculations"]}, "unpaired_electrons": {"+1": 0, "0": 1}}, "ground_state": {"method": "r²SCAN+rVV10", "program": "our DFT code", "energy_above_hull_meV_per_atom": 24, "magnetic_order": "none"}, "notes_on_the_results": {"notes": ["Aligned by the mean electrostatic potential, HSE06's valence-band top lies 0.09 eV below r²SCAN+rVV10's, and its conduction-band bottom 0.12 eV above r²SCAN+rVV10's, whose gap is 0.52 eV with the supercell's settings. These values leave out spin–orbit coupling, which narrows the ground state's gap by 0.08 eV. Unless it is said below, a deep level stays put while those edges move, so its depth changes by that edge's shift.", "With r²SCAN+rVV10, VASP also relaxed the states that are stable or nearly so in a larger supercell, of 100 atoms whose images lie 14.0 Å apart, and corrected them likewise. That changed their energies by −0.06 eV at +1, +0.05 eV at 0 and +0.11 eV at −1. The results include those changes, while the structures and any other state's energy are the first cell's. Counting from the valence-band top, the first cell alone gave (+1/0) at 0.48 eV. A still larger cell might move (+1/0) by up to as much again, either way.", "No negative state was found to be stable in the gap (though the crossing (0/−1) lies only 0.11 eV inside the conduction band).", "At a charge of +1, it has 6 Te at 2.70 to 3.27 Å, where Ge had 6 Te at 2.81 to 3.23 Å. At a charge of 0, with one unpaired electron and 38% of the atoms' spin on one As, it has 6 Te at 2.79 to 3.19 Å, where Ge had 6 Te at 2.81 to 3.23 Å.", "At a charge of −1, where it isn't stable, the last carriers may be the band's own, which only so small a cell holds near the defect. Only the nearest neighbours are listed, so longer bonds may be left out.", "The remaining notes are on the crystal's structure and ground state.", "The crystal lies 24 meV per atom above another structure of this formula, one from Alexandria in space group R-3m, whose strongest bonds, judged by their lengths, form layers."]}, "run_times": {"this_property": ["Our DFT code, r²SCAN single point, 2 runs (2 atoms): 4 s (9×9×9 k-mesh) and 7 s (196 k-points) on 4 vCPUs (Intel Xeon).", "Our DFT code, r²SCAN single point with band energies, 4 runs (2 atoms): from 4 s (432 k-points, bands at 45 k-points) to 12 s (432 k-points, bands at 249 k-points) on 4 vCPUs, summing to 24 s.", "Our DFT code, HSE06 single point with band energies (2 atoms, 7×7×7 k-mesh, bands at 8 k-points): 24 s on 16 vCPUs (AMD EPYC).", "Our DFT code, r²SCAN DFPT Γ-point phonons, permittivity and Born charges with their ground state (2 atoms, 9×9×9 k-mesh, 18×18×18 k-mesh for the density and further k-points of its own for the field's response): 2.0 min on 4 vCPUs (AMD EPYC).", "pydefect, finite-size charge corrections, 12 runs: 2 to 3 s each on 4 vCPUs (Intel Xeon), summing to 26 s.", "Its runs, timed or not, include those on the perfect crystal, and any on an element, but not those behind its hull of competing phases."]}}